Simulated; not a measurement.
{"formula": "Na3Co(CO3)2Cl", "space_group": "Fd-3", "property": "lattice thermal conductivity", "of": {"temperature_K": 300}, "method": {"name": "the phonons' Boltzmann equation with three-phonon, four-phonon and isotope scattering but none by spins, and wave-like tunnelling between branches, on forces from r²SCAN+U", "program": "The DFT code, phono3py 4.13 and FourPhonon 1.3, with our own scripts for the force constants", "known_error": "In our test of r²SCAN near 300 K on 44 crystals that are bonded in three dimensions, it lay typically 13% above single crystals' measured values and 50% above polycrystals', and one in ten was off by a factor of 2. None of those was a metal or a magnet, or held hydrogen."}, "notes": ["The conductivity is a mean over directions, for the perfect lattice as it is at 0 K, whether or not that survives to this temperature.", "The force constants were fitted to the forces in 28 randomly displaced supercells, with Born charges found by perturbation theory with PBEsol+U, on the crystal as relaxed in that, with a U of 3.32 eV on Co.", "The forces are those of the ferromagnetic state that was calculated, at 0 K. Heat that the spins carry is left out, and so is their scattering of phonons. That scattering would lower the lattice's part, above all where the spins are disordered. In our test at 300 K, MnF₂, MnO and MnTe, and NiO and Fe₂O₃ with a U, came out at 0.7 to 1.4 times their measured conductivities, but Cr₂O₃ at 3.4 times.", "The strongest bonds set the cubic forces' share, which says little of a loosely held atom.", "The carriers' medians are weighted by the heat that each mode carries, and that of the free path needn't be the product of the other two. These medians follow whichever modes still carry the heat, so more scattering can raise them.", "Branches are counted from the lowest at each wavevector.", "The phonons' mesh has 125 wavevectors, and a listed mode's share of the heat is that of all its equivalent wavevectors together. The modes nearest Γ also stand for the longer waves that the mesh misses, so their shares, and those of the lowest frequencies, depend on the mesh.", "Tunnelling between branches is in the conductivity, and is left out of the shares of the heat and of the medians.", "The heat capacity and the diffusivity too are the vibrations' alone.", "Wavevectors q are in the reciprocal axes of the conventional cell.", "The remaining notes are on the crystal's structure and ground state.", "In our tests on oxides, the gap in r²SCAN with a U missed measured ones by 0.5 eV on average, and was about as often too wide as too narrow.", "r²SCAN+U can choose the wrong magnetic order, or give one to a crystal that really has none."], "caution": "Some of these results are doubtful; see the notes after them.", "values": {"conductivity_W_per_m_K": 1.3, "isotopically_pure_conductivity_W_per_m_K": 1.3, "conductivity_in_100_nm_grains_W_per_m_K": 1.1, "frequency_below_which_heat_is_carried_in_100_nm_grains_cm-1": {"50%": 50, "90%": 152}, "percent_of_heat_by_the_lowest_three_branches_in_100_nm_grains": 69, "lattice_thermal_diffusivity_mm2_per_s": 0.58, "isochoric_heat_capacity_MJ_per_m3_K": 2.23, "heat_carriers": {"median_free_path_nm": 21, "median_speed_km_per_s": 2.8, "median_lifetime_ps": 4.3, "percent_of_heat_capacity_that_carries_half_the_heat": 0.35}, "frequency_below_which_heat_is_carried_cm-1": {"50%": 48, "90%": 136}, "percent_of_heat_by_frequency_cm-1": {"0 to 40": 37, "40 to 60": 34, "60 to 80": 8, "80 to 100": 6, "100 to 120": 3, "120 to 140": 2, "140 to 160": 2, "160 to 180": 2, "180 to 200": 1, "over 200": 5}, "percent_of_heat_by_branch": {"1": 29, "2": 26, "3": 20, "4": 3, "5": 2, "6": 2, "7 to 156": 20}, "modes_that_carry_the_most_heat": [{"branch": 2, "at": "q = (1/5, 1/5, 1/5)", "equivalent_wavevectors": 8, "frequency_cm-1": 26, "speed_km_per_s": 3.0, "lifetime_ps": 14, "percent_of_heat": 10.7}, {"branch": 1, "at": "q = (1/5, 1/5, 1/5)", "equivalent_wavevectors": 8, "frequency_cm-1": 26, "speed_km_per_s": 3.0, "lifetime_ps": 14, "percent_of_heat": 10.7}, {"branch": 3, "at": "q = (1/5, 1/5, 1/5)", "equivalent_wavevectors": 8, "frequency_cm-1": 49, "speed_km_per_s": 5.3, "lifetime_ps": 4.3, "percent_of_heat": 10.4}, {"branch": 3, "at": "q = (2/5, 0, 0)", "equivalent_wavevectors": 6, "frequency_cm-1": 52, "speed_km_per_s": 4.9, "lifetime_ps": 5.2, "percent_of_heat": 7.6}, {"branch": 1, "at": "q = (2/5, 2/5, 0)", "equivalent_wavevectors": 12, "frequency_cm-1": 40, "speed_km_per_s": 2.7, "lifetime_ps": 9.7, "percent_of_heat": 7.3}, {"branch": 2, "at": "q = (3/5, 1/5, 1/5)", "equivalent_wavevectors": 24, "frequency_cm-1": 50, "speed_km_per_s": 2.7, "lifetime_ps": 4.0, "percent_of_heat": 5.5}, {"branch": 1, "at": "q = (2/5, 0, 0)", "equivalent_wavevectors": 6, "frequency_cm-1": 34, "speed_km_per_s": 3.2, "lifetime_ps": 6.7, "percent_of_heat": 4.2}, {"branch": 2, "at": "q = (2/5, 0, 0)", "equivalent_wavevectors": 6, "frequency_cm-1": 34, "speed_km_per_s": 3.2, "lifetime_ps": 6.6, "percent_of_heat": 4.2}], "heat_capacity_weighted_anharmonic_linewidth_percent_of_frequency": 3.7, "cubic_forces_at_classical_thermal_displacements_percent_of_harmonic": 14, "four_phonon_percent_of_heat_carrying_phonons_scattering": 11, "tunnelling_percent_of_conductivity": 38}, "structure": {"origin_choice": 2, "cell": {"a": 13.982}, "sites": [["Na", "48f", 0.4011, 0.125, 0.125], ["Co", "16c", 0, 0, 0], ["C", "32e", 0.2177, 0.2177, 0.2177], ["O", "96g", 0.0172, 0.1025, 0.2753], ["Cl", "16d", 0.5, 0.5, 0.5]], "relaxed_in": "r²SCAN+U (U = 2.3 eV on Co)", "starting_structure": "a measured one from the Crystallography Open Database"}, "ground_state": {"method": "r²SCAN+U", "program": "dft", "energy_above_hull_meV_per_atom": 0, "magnetic_order": "ferromagnetic", "kind_of_order_is_decided_in_this_method": false}, "notes_on_the_results": {"notes": ["Those differ slightly, which adds to the error of any difference between the runs, and can by itself fail a check.", "The conductivity would be 10% higher without four-phonon scattering, and unchanged in the relaxation-time approximation.", "Our own correction for the longest sound waves, which phono3py's mesh samples poorly, gives 14% of the conductivity.", "The grains' walls are taken to scatter every phonon. The conductivity in grains includes 0.49 W/(m K) of tunnelling, which was calculated again with the walls' scattering added to the modes' widths.", "Tunnelling isn't calculated again for the mean values without four-phonon scattering and with one isotope of each element, but is held at 0.49 W/(m K).", "By the fitted force constants, the lowest optical mode at Γ is 61 cm⁻¹, with 65% of its kinetic energy on Cl, 12% on Na and 12% on O; and the lowest mode of the waves that double the cell, at L, is 53 cm⁻¹, moving the atoms mostly across the wavevector, with 37% of its kinetic energy on O, 26% on Co and 22% on Na. A mode can be low because its atoms are heavy, so these shares needn't show which atom is held most loosely.", "A separate calculation of its harmonic spectrum, by frozen waves, found no imaginary mode at its own wavevectors.", "The remaining notes are on the crystal's structure and ground state.", "The magnetic order is undecided, since the lowest states are too close to rank with confidence."]}, "run_times": {"this_property": ["Drawing of randomly displaced supercells: 5 s on 4 vCPUs (AMD EPYC).", "r²SCAN+U single point, 20 runs (spin-polarised): from 4.0 min to 12 min (both of those: 260 atoms, 2 k-points) on 16 vCPUs (AMD EPYC), summing to 2.6 h.", "r²SCAN+U single point, with its SCF unconverged, 12 runs (spin-polarised): from 17 min (260 atoms, 1 k-point) to 55 min (260 atoms, 2 k-points) on 16 vCPUs (AMD EPYC), summing to 7.3 h.", "r²SCAN+U single point, 12 runs (spin-polarised): from 36 min (260 atoms, 1 k-point) to 2.5 h (260 atoms, 2 k-points) on 32 vCPUs (Intel Xeon), summing to 19 h.", "PBEsol+U single point, 2 runs (52 atoms, 16 k-points, spin-polarised): 27 to 49 s each on 4 vCPUs (AMD EPYC).", "PBEsol+U single point, 2 runs (52 atoms, 16 k-points, spin-polarised): 26 to 28 s each on 16 vCPUs (AMD EPYC).", "PBEsol+U search for the lowest filling of the orbitals, 2 runs (52 atoms, spin-polarised, light settings): 5.5 min (2×2×2 k-mesh) and 5.5 min (6 k-points) on 16 vCPUs (AMD EPYC).", "PBEsol+U relaxation, 4 runs (52 atoms, spin-polarised): from 24 s (16 k-points, 6 steps) to 66 s (4×4×4 k-mesh, 2 steps) on 16 vCPUs (AMD EPYC), summing to 2.9 min.", "PBEsol+U single point with band energies, 2 runs (52 atoms, 4×4×4 k-mesh, spin-polarised): 76 s (bands at 30 k-points) and 87 s (bands at 60 k-points) on 16 vCPUs (AMD EPYC).", "PBEsol+U DFPT permittivity and Born charges with their ground state (52 atoms, 3×3×3 k-mesh, further k-points of its own for the field's response, spin-polarised): 10 min on 16 vCPUs (AMD EPYC).", "phono3py and FourPhonon, phonon Boltzmann transport with three-phonon scattering and randomly sampled four-phonon processes, after a fit of force constants to given forces (52 atoms, 125 three-phonon q-points): 5.2 min on 16 vCPUs (AMD EPYC).", "Together these used 772 vCPU-hours."]}}